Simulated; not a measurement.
{"reaction": "[Al(HO₂)(H₂O)₅]²⁺ + HO₂⁻ ⇌ [Al(HO₂)₂(H₂O)₄]⁺ + H₂O", "what": "Binding of HO₂⁻, to give Al(III) with 2 × peroxide, at a net charge of +1", "ligand": {"name": "peroxide", "as_a_neutral_molecule": "H₂O₂", "SMILES_without_its_movable_protons,_and_with_its_donors_numbered": "[O-:1][O-:2]"}, "about": "An equilibrium in water at 25 °C and infinite dilution, of the sort that decides what wet etches, cleans and polishes dissolve and keep in solution. A complex here has one central atom, and is given in its lowest form found, with whatever number of bound waters that has. Ions and ligands are crossed to fill series, so many of these species would really precipitate, polymerise or react further, or form too slowly to be seen, and none of that is considered.", "series": ["Binding of HO₂⁻, to give M(III) with 2 × peroxide, at a net charge of +1", "Binding of L, with a charge of −1, to give Al(III) with 2 × L, at a net charge of +1", "Binding of HO₂⁻, to give Al(III) with n × peroxide, at a net charge of +3 − n"], "method": {"solvent": "There are two models of the water, both inside a continuum. The fuller one gives each solute 12 explicit outer waters, beyond any that are bound to its centre. The other has no outer waters. The continuum has no hydrogen bonds, and hydrates small or highly charged ions too weakly, so without outer waters a reaction that neutralises charge is often too favourable by many powers of ten.", "structures": "The learned potential OrbMol-v2, with a cheap continuum and corrections from DFT, searched the number of bound waters, the donors, the protons' places, the shape and the conformation. The lowest forms were then relaxed in B3LYP-D4 by PySCF, in C-PCM water with SMD's radii, with def2-SVP on H to F, def2-TZVP on heavier atoms (less the main groups' f functions), and diffuse functions on N, chalcogens and halogens. They were ranked by their free energy in ωB97M-V, the main method, less 8 kJ/mol for each bound water, which is our estimate of its gain from outer waters. The lowest was given outer waters, as were any close second and any likely form with one or two more bound waters, which may last only among outer ones. The lowest of those was then taken, by that method and the potential's vibrations, or by DFT's own where those were in doubt. It's used in every method. The model with no outer waters uses the form from which that cluster was begun, which needn't be its own lowest. Except under its clusters, a species is described below as it is with no outer waters.", "outer_waters": "The learned potential searched about 250 arrangements of the outer waters on that form, and B3LYP-D4 relaxed the whole of the likeliest cluster in which the solute keeps its protons and ligands. Its vibrations are from one-sided differences of DFT's forces, less the potential's estimate of their anharmonic error. A solute X has the chemical potential of X(H₂O)₁₂, less that of (H₂O)₁₂ at a twelfth of the liquid's concentration. One minimum so stands for the liquid's many arrangements. Bound waters may come off as it relaxes, which leaves more than 12 outer ones, and those further ones are subtracted at water's own chemical potential. The solute's conformation isn't searched again among the waters, so it may keep an inner hydrogen bond that they would really open. A free ligand, or an ion with only water's ligands, usually has the mean of two or three independent searches. Any CCSD(T) value with outer waters is ωB97M-V's, plus what CCSD(T) changes in the reaction without them, in which each proton is for this counted as H₃O⁺ less H₂O. There is none if a species has another form among the waters.", "free_energies": "All methods share the terms for nuclear motion: a rigid rotor with B3LYP-D4's unscaled harmonic vibrations, from differences of its forces, with Grimme's free-rotor entropy for modes under about 100 cm⁻¹. Small imaginary wavenumbers, which waters' nearly free turns often give, count as real. The terms include the spin's multiplicity and the symmetry number, which for a complex and its clusters is that of its donors on the nearest ideal polyhedron, halved if it's chiral and its ligand isn't. A linear complex has the whole molecule's, if that is larger. Other forms, conformers and orbital degeneracy aren't counted. Solutes are at 1 mol/L, and water is the pure liquid.", "energies": "Final energies are single points by PySCF, in the def2-TZVPD basis with density fitting, in SMD's continuum of water at 25 °C, with SMD18's radii for Br and I and at least 2 Å for each metal. Elements past Kr have def2's scalar-relativistic core potentials, and there is no other relativity, no spin–orbit coupling and no counterpoise correction. The second continuum is C-PCM, with 1.2 times the van der Waals radii (1.32 Å for H, and at least 2.4 Å for metals) and no surface tensions. The values in a vacuum are on the same structures. There most ions with two or more negative charges don't bind their last electrons, which only the basis holds in. CCSD(T) is a composite estimate of its basis limit in a vacuum, with ωB97M-V's solvation energy added: Hartree–Fock in quadruple zeta, MP2's correlation extrapolated from triple and quadruple zeta (both by PySCF), and Psi4's DLPNO-CCSD(T) less its local MP2 in triple zeta, with its normal cut-offs, but for a tight one on pairs and looser ones on triples. The bases are jun-cc-pV(n+d)Z for H, B to F and Al to Cl, cc-pwCVnZ for the d block, and aug-cc-pwCVnZ less its highest diffuse shell for the heavier p block, with core potentials from Cu on. The d block's outer cores and the heavier p block's d shells are correlated, and other cores are frozen. On 14 small reactions of ours, the local approximation was 0.014 eV (0.6% of their mean size) from canonical CCSD(T) on average, and at most 0.04 eV (3%), and bound every complex a little too weakly.", "water": "With outer waters, a water molecule's chemical potential is the step from (H₂O)₁₂ to (H₂O)₁₃, by the means of about 16 searches of each. Without them, it's that of one molecule in the continuum, at 55.34 mol/L.", "properties": "Charges, spins and Wiberg's bond orders are of ωB97M-V's orbitals in SMD, in intrinsic atomic orbitals that are built on the free atoms' Hartree–Fock orbitals. The frontier levels are that calculation's too, where the lowest empty one is often a diffuse state, and the dipole is about the centre of mass.", "tests": "Of 464 species that were searched again with twice the starts, 13 came out over 14 kJ/mol lower with outer waters, which is 2.5 powers of ten in a constant, and 13 as much higher. The largest fall was 25 kJ/mol. Of 925 searches of outer waters on ions that had several, 1 ended over 25 kJ/mol above their middle one, or the lower of two. Such a stray is left out, but wouldn't be noticed in a complex with a ligand, which nearly always has only one. In 189 reactions with no outer waters, ωB97M-V/def2-QZVPPD was 2.9 kJ/mol from the main method on average (4.2% of their free energies' mean size). In 189 reactions with no outer waters, ωB97M-V by Psi4 was 0.9 kJ/mol from the main method on average (1.3% of their free energies' mean size).", "runs": "The runs below include those on rival forms, whose warnings needn't apply to the forms that are used."}, "results": [{"model": "with 12 outer waters", "equation": "[Al(HO₂)(H₂O)₅]²⁺ + HO₂⁻ ⇌ [Al(HO₂)₂(H₂O)₄]⁺ + H₂O", "known_error": "Against 553 binding constants that were measured, or follow from measured constants, ωB97M-V's values with 12 outer waters were 2.5 powers of ten off on average (50% of their mean size), with a mean error of +1.8. The other methods' average misses were: PBE0-D3(BJ) 3.3, r²SCAN-D4 2.9, CCSD(T) 2.5 (on 131). Between like-charged cases that differ only in the ion or the ligand, the 2741 changes were off by 67% of their measured mean size, and 92% of the 1754 of a power of ten or more had the right sign. Within one oxidation state, the 2708 changes were off by 67% of their measured mean size, and 92% of the 1736 of a power of ten or more had the right sign. The check of ωB97M-V, whose marks were 2 powers of ten, 50% and 85%, was missed. For the 172 with a ligand that we class, like this one, as binding by two donors, the mean error was +2.3, with a standard deviation of 1.8. For the 137 with this case's charges, the mean error was +1.3, with a standard deviation of 2.0. For the 10 with this ion, the mean error was +3.8, with a standard deviation of 4.7. Too few have this ligand to give an error for those.", "scatter": "Independent searches of one solute's outer waters scatter by about 6 kJ/mol, which here is a standard deviation of about 1.5 in the value.", "log₁₀ K of binding": {"ωB97M-V": 2.9, "PBE0-D3(BJ)": 2.5, "r²SCAN-D4": 1.7, "CCSD(T)": 3.6}, "agreement": "The 4 methods agree in sign, and span 1.9, or 66% of ωB97M-V's value. They share the structures and the model of the water, whose errors aren't in that spread."}, {"model": "with no outer waters", "equation": "[Al(HO₂)(H₂O)₅]²⁺ + HO₂⁻ ⇌ [Al(HO₂)₂(H₂O)₄]⁺ + H₂O", "known_error": "Against 553 binding constants that were measured, or follow from measured constants, ωB97M-V's values with no outer waters were 9.3 powers of ten off on average (185% of their mean size), with a mean error of +9.3. The other methods' average misses were: PBE0-D3(BJ) 10.0, r²SCAN-D4 10.1, LC-ωPBE-D3(BJ) 10.4, CCSD(T) 9.1 (on 188). Between like-charged cases that differ only in the ion or the ligand, the 2741 changes were off by 121% of their measured mean size, and 93% of the 1754 of a power of ten or more had the right sign. Within one oxidation state, the 2708 changes were off by 120% of their measured mean size, and 93% of the 1736 of a power of ten or more had the right sign. The check of ωB97M-V, whose marks were 2 powers of ten, 50% and 85%, was missed. For the 172 with a ligand that we class, like this one, as binding by two donors, the mean error was +9.8, with a standard deviation of 4.6. For the 137 with this case's charges, the mean error was +7.7, with a standard deviation of 4.2. For the 10 with this ion, the mean error was +20.4, with a standard deviation of 11.9. Too few have this ligand to give an error for those.", "log₁₀ K of binding": {"ωB97M-V": 16.3, "PBE0-D3(BJ)": 16.5, "r²SCAN-D4": 16.9, "LC-ωPBE-D3(BJ)": 16.1, "CCSD(T)": 17.1}, "agreement": "The 5 methods agree in sign, and span 1.0, or 6% of ωB97M-V's value. They share the structures and the model of the water, whose errors aren't in that spread.", "in_another_continuum": {"ωB97M-V in C-PCM": 25.9}}], "free_energy's_parts_kJ_per_mol": {"ωB97M-V energy in a vacuum": -1082.1, "ωB97M-V SMD solvation": 973.7, "B3LYP-D4 nuclear motion, with spin and symmetry": 15.2, "total with no outer waters": -93.1, "ωB97M-V change to the model with outer waters": 76.8, "total with 12 outer waters": -16.3}, "species": [{"species": "[Al(HO₂)(H₂O)₅]²⁺", "spin": "singlet", "coordination_number": 6, "shape": "octahedral", "opposite_each_other": ["H₂O and H₂O", "H₂O and H₂O", "H₂O and O of HO₂"], "bonds_to_the_centre": [{"donor": "O of HO₂", "B3LYP-D4_lengths_Å": [1.829], "ωB97M-V_bond_orders": [0.51]}, {"donor": "H₂O", "B3LYP-D4_lengths_Å": [1.916, 1.922, 1.925, 1.937, 1.939], "ωB97M-V_bond_orders": [0.36, 0.37, 0.36, 0.35, 0.35]}], "ωB97M-V_charges_e": {"Al": 1.54, "HO₂": -0.59, "H₂O, on average": 0.21}, "the_ligands'_movable_protons_are_on": {"O": 1}, "most_positive_proton": {"on": "O", "ωB97M-V_charge_e": 0.458, "B3LYP-D4_bond_length_Å": 0.973}, "ωB97M-V_levels_eV": {"highest filled": -10.201, "lowest empty": 0.307}, "ωB97M-V_dipole_D": 11.69, "ωB97M-V_SMD_solvation_energy_kJ_per_mol": -998.3, "CCSD_T1_diagnostic": 0.0102, "B3LYP-D4_zero_point_energy_kJ_per_mol": 380.3, "symmetry_number": 4, "searched": {"relaxations by the learned potential": 396, "constitutions ranked by DFT": 25, "forms that DFT began to relax": 6}, "its_clusters_with_outer_waters": [{"hydrogen_bonds_given_to_the_outer_waters": 10, "hydrogen_bonds_taken_from_them": 2, "ωB97M-V_charge_on_them_e": 0.73, "B3LYP-D4_bonds_to_the_centre_Å": {"O of HO₂": [1.895], "H₂O": [1.895, 1.896, 1.921, 1.935, 1.936]}, "ωB97M-V_chemical_potential_less_that_with_no_outer_waters_kJ_per_mol": -76.7}]}, {"species": "HO₂⁻", "spin": "singlet", "the_ligands'_movable_protons_are_on": {"O": 1}, "most_positive_proton": {"on": "O", "ωB97M-V_charge_e": 0.394, "B3LYP-D4_bond_length_Å": 0.971}, "ωB97M-V_most_negative_donor's_charge_e": -0.85, "ωB97M-V_levels_eV": {"highest filled": -8.121, "lowest empty": 1.699}, "ωB97M-V_dipole_D": 3.72, "ωB97M-V_SMD_solvation_energy_kJ_per_mol": -365.7, "CCSD_T1_diagnostic": 0.021, "B3LYP-D4_zero_point_energy_kJ_per_mol": 34.9, "symmetry_number": 1, "searched": {"relaxations by the learned potential": 88, "constitutions ranked by DFT": 1, "forms that DFT began to relax": 3}, "its_clusters_with_outer_waters": [{"hydrogen_bonds_given_to_the_outer_waters": 1, "hydrogen_bonds_taken_from_them": 5, "ωB97M-V_charge_on_them_e": -0.4, "ωB97M-V_chemical_potential_less_that_with_no_outer_waters_kJ_per_mol": -34.4}, {"hydrogen_bonds_given_to_the_outer_waters": 1, "hydrogen_bonds_taken_from_them": 5, "ωB97M-V_charge_on_them_e": -0.4, "ωB97M-V_chemical_potential_less_that_with_no_outer_waters_kJ_per_mol": -32.3}, {"hydrogen_bonds_given_to_the_outer_waters": 1, "hydrogen_bonds_taken_from_them": 4, "ωB97M-V_charge_on_them_e": -0.36, "ωB97M-V_chemical_potential_less_that_with_no_outer_waters_kJ_per_mol": -36.6}]}, {"species": "[Al(HO₂)₂(H₂O)₄]⁺", "spin": "singlet", "coordination_number": 6, "shape": "octahedral", "opposite_each_other": ["H₂O and H₂O", "H₂O and H₂O", "O of HO₂ and O of HO₂"], "bonds_to_the_centre": [{"donor": "O of HO₂", "B3LYP-D4_lengths_Å": [1.839, 1.84], "ωB97M-V_bond_orders": [0.5, 0.5]}, {"donor": "H₂O", "B3LYP-D4_lengths_Å": [1.949, 1.949, 1.968, 1.97], "ωB97M-V_bond_orders": [0.34, 0.34, 0.34, 0.34]}], "ωB97M-V_charges_e": {"Al": 1.48, "HO₂, on average": -0.61, "H₂O, on average": 0.18}, "the_ligands'_movable_protons_are_on": {"O": 2}, "most_positive_proton": {"on": "O", "ωB97M-V_charge_e": 0.448, "B3LYP-D4_bond_length_Å": 0.972}, "ωB97M-V_levels_eV": {"highest filled": -9.982, "lowest empty": 0.478}, "ωB97M-V_dipole_D": 8.25, "ωB97M-V_SMD_solvation_energy_kJ_per_mol": -359.5, "CCSD_T1_diagnostic": 0.0113, "B3LYP-D4_zero_point_energy_kJ_per_mol": 357.4, "symmetry_number": 8, "searched": {"relaxations by the learned potential": 528, "constitutions ranked by DFT": 54, "forms that DFT began to relax": 9}, "other_forms": [{"form": "[Al(HO₂)₂(H₂O)₃]⁺", "spin": "singlet", "shape": "trigonal bipyramidal", "donors": {"O of HO₂": 2, "H₂O": 3}, "the_ligands'_movable_protons_are_on": {"O": 2}, "free_energy_above_it_with_no_outer_waters_kJ_per_mol": {"ωB97M-V": 16.9, "PBE0-D3(BJ)": 13.2, "r²SCAN-D4": 18.2, "LC-ωPBE-D3(BJ)": 13.6}}], "B3LYP-D4_harmonic_wavenumbers_cm⁻¹": "14i 40 64 121 145 156 166 222 226 230 240 254 259 269 284 305 309 361 365 382 390 395 404 473 479 504 605 638 645 653 687 797 833 956 965 1320 1321 1552 1560 1574 1579 3450 3452 3730 3732 3734 3735 3784 3785 3804 3807", "B3LYP-D4_atoms_Å": "Al 0.000 0.000 0.000; O 2.577 -0.829 0.651; O 1.226 -0.711 1.173; O -2.028 -0.042 -1.905; O -1.299 0.833 -1.002; O 1.351 0.170 -1.395; O 0.398 1.828 0.616; O -1.264 -0.307 1.476; O -0.450 -1.736 -0.763; H -0.927 -0.445 2.378; H -1.226 -1.572 -1.352; H 0.702 1.929 1.534; H 2.200 -0.103 -0.972; H 3.072 -0.197 1.202; H -2.937 0.012 -1.562; H -2.022 0.298 1.545; H -0.240 2.543 0.450; H -0.691 -2.451 -0.150; H 1.486 1.048 -1.787", "its_clusters_with_outer_waters": [{"hydrogen_bonds_given_to_the_outer_waters": 9, "hydrogen_bonds_taken_from_them": 5, "ωB97M-V_charge_on_them_e": 0.38, "B3LYP-D4_bonds_to_the_centre_Å": {"O of HO₂": [1.892, 1.903], "H₂O": [1.925, 1.929, 1.944, 1.945]}, "ωB97M-V_chemical_potential_less_that_with_no_outer_waters_kJ_per_mol": -43.3}], "the_first_cluster's_B3LYP-D4_atoms_Å": "Al 0.000 0.000 0.000; O 2.512 -0.807 0.989; O 1.158 -0.512 1.406; O -1.330 -0.354 -2.491; O -1.241 0.531 -1.342; O 1.311 1.237 -0.730; O -0.711 1.443 1.066; O -1.366 -1.175 0.729; O 0.681 -1.378 -1.160; H -1.064 -1.869 1.361; H 0.140 -1.328 -1.979; H -0.153 1.718 1.832; H 1.997 1.616 -0.124; H 2.967 0.061 1.097; H -1.951 -1.060 -2.159; H -1.952 -1.615 0.043; H -1.662 1.406 1.388; H 0.634 -2.327 -0.824; H 0.920 1.976 -1.264; O 0.535 -3.831 -0.211; H 0.377 -3.643 0.741; H 1.434 -4.249 -0.242; O -5.296 -1.207 -1.010; H -4.851 -0.324 -1.006; H -5.836 -1.216 -1.814; O 0.121 -2.794 2.312; H 0.103 -2.999 3.258; H 0.659 -1.967 2.193; O -2.777 -2.213 -1.227; H -3.752 -2.070 -1.186; H -2.574 -3.175 -1.340; O 3.585 -3.125 2.015; H 3.223 -2.256 1.718; H 4.517 -2.955 2.220; O -3.248 1.456 1.790; H -3.513 0.657 2.271; H -3.602 1.338 0.872; O 1.183 1.626 3.019; H 1.046 1.552 3.975; H 1.243 0.702 2.661; O -0.219 2.835 -2.271; H -0.610 3.597 -1.818; H -0.789 2.062 -2.020; O 3.140 1.885 1.130; H 3.918 2.461 1.105; H 2.643 2.095 1.951; O -1.752 -4.721 -1.452; H -0.907 -4.502 -0.987; H -2.157 -5.426 -0.924; O 3.067 -4.826 -0.069; H 3.349 -4.224 0.666; H 3.619 -4.578 -0.826; O -3.801 1.098 -0.843; H -2.841 0.918 -1.057; H -4.046 1.886 -1.351"}], "run_times": ["a search by a learned potential (OrbMol-v2, with a cheap continuum), with single points by B3LYP-D4 in C-PCM water in PySCF, 4 runs (3 to 22 atoms): 18 to 321 s each on 8 vCPUs (AMD EPYC).", "relaxation of the likeliest forms by B3LYP-D4 in C-PCM water, in PySCF, 2 runs (19 atoms): 315 to 488 s each on 8 vCPUs (AMD EPYC, Intel Xeon).", "a search by a learned potential (OrbMol-v2, with a cheap continuum), with single points and forces by B3LYP-D4 in C-PCM water in PySCF, 4 runs (19 to 22 atoms): 183 to 350 s each on 8 vCPUs (AMD EPYC).", "relaxation of the likeliest forms by B3LYP-D4 in C-PCM water, in PySCF, 2 runs (3 atoms): 17 to 31 s each on 4 vCPUs (AMD EPYC).", "vibrations by B3LYP-D4 in C-PCM water, in PySCF, 2 runs (3 atoms): 5 to 7 s each on 4 vCPUs (AMD EPYC).", "def2-TZVPD single points in PySCF, in four functionals in SMD water, and in ωB97M-V also in C-PCM and a vacuum, 9 runs (3 to 19 atoms): 11 to 393 s each on 4 vCPUs (AMD EPYC).", "vibrations by B3LYP-D4 in C-PCM water, in PySCF, 3 runs (16 to 19 atoms): 153 to 264 s each on 16 vCPUs (AMD EPYC, Intel Xeon).", "a search of outer waters by a learned potential (OrbMol-v2, with a cheap continuum), 5 runs (39 to 55 atoms): 526 to 1,096 s each on 32 vCPUs (AMD EPYC, Intel Xeon).", "relaxation with outer waters by B3LYP-D4 in C-PCM water, in PySCF, 5 runs (39 to 55 atoms): 289 to 921 s each on 16 vCPUs (AMD EPYC, Intel Xeon).", "vibrations with outer waters by B3LYP-D4 in C-PCM water, in PySCF, 7 runs (39 to 55 atoms): 663 to 2,450 s each on 32 vCPUs (AMD EPYC, Intel Xeon).", "def2-TZVPD single points in PySCF, in three functionals in SMD water, 2 runs (55 atoms): 1,045 to 1,177 s each on 16 vCPUs (AMD EPYC, Intel Xeon).", "def2-TZVPD single points in PySCF, in three functionals in SMD water, 3 runs (39 atoms): 1,070 to 1,214 s each on 8 vCPUs (AMD EPYC)."]}